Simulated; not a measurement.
{"formula": "Sr3ScRu2O9", "space_group": "P-3m1", "property": "Mössbauer parameters", "of": {"nucleus": "99Ru"}, "method": {"name": "r²SCAN", "program": "dft", "known_error": "In our tests its isomer shifts missed 11 measured ones by 0.06 mm/s on average, of a range of 1.9."}, "notes": ["The parameters are for atoms at rest. Velocities are for the γ ray of 89.4 keV. The coupling is eQVzz, for the excited level's tabulated quadrupole moment Q of +231 mb (Stone, IAEA, INDC(NDS)-0833, 2021).", "The hyperfine field rests on the calculated magnetic order, leaves out its orbital and dipolar parts, which can be as large, and isn't given as a value. In our tests on two oxides, with parallel spins, it was 0.9 and 2.9 times the measured one.", "The isomer shift is against Ru metal, from the density at the nucleus by a straight line that is fitted to the measured shifts of 11 sites. Four of those are complex ions, which we calculated in salts of our own choice. We haven't compared this nucleus's calculated couplings with measured ones.", "The gradients are those of the magnetic state, whose order, uneven filling of the orbitals or slight distortion can give a site a gradient or an asymmetry that the structure's symmetry forbids.", "The gradient at Ru depends on how its open d shell is filled, which spin–orbit coupling, left out here, can change. In our tests on four salts of Fe with nearly degenerate d orbitals, the splittings were mostly 1.6 to 3 times too large.", "The remaining notes are on the crystal's structure and ground state.", "Without a U, r²SCAN can turn an insulating oxide or halide with moments into a metal.", "r²SCAN can give a metal moments that are too large, or that the real one lacks, and can choose the wrong order."], "caution": "Some of these results are doubtful; see the notes after them.", "values": {"sites": {"Ru": {"isomer_shift_mm_per_s": -0.09, "quadrupole_coupling_mm_per_s": -0.03, "contact_hyperfine_field_T": null}}}, "structure": {"cell": {"a": 5.617, "c": 6.888}, "sites": [["Sr", "1a", 0, 0, 0], ["Sr", "2d", "1/3", "2/3", 0.3324], ["Sc", "1b", 0, 0, 0.5], ["Ru", "2d", "1/3", "2/3", 0.834], ["O", "3e", 0.5, 0, 0], ["O", "6i", 0.1714, 0.8286, 0.6735]], "relaxed_in": "r²SCAN", "starting_structure": "a calculated one from the Alexandria database"}, "ground_state": {"method": "r²SCAN", "program": "dft", "energy_above_hull_meV_per_atom": 9, "magnetic_order": "antiferromagnetic"}, "notes_on_the_results": {"notes": ["At Ru, a coarser mesh of k-points changes the quadrupole coupling by 0.01 mm/s.", "So its gradient, in 10²¹ V/m², isn't given as a value: Vzz = −0.37 along c and η = 0.", "At Ru the calculation gives a contact hyperfine field of size 42.0 T.", "By Löwdin's projections, Ru's d orbitals hold 6.10 electrons, and dxy + dx²−y² − (dxz + dyz)/2 − dz² is −0.01, with z along the axis of Vzz. These counts move charge from anions to cations, so they compare only between sites with like neighbours, and to about 0.03 electron. A positive imbalance makes Vzz more positive, but uneven p orbitals, which aren't counted, often outweigh it.", "The remaining notes are on the crystal's structure and ground state.", "The crystal lies 9 meV per atom above another structure of this formula, one built by analogy with a form of Sr₃CaRu₂O₉, in space group P2_1/c.", "The Ru ions lie on a symmetry axis and, by a rough count from the net moment, may have their d level partly filled, and no run started from a Jahn–Teller distortion that alternates from ion to ion. So r²SCAN could have missed a gap that needs such a distortion, or an order of the orbitals or charges.", "The ground state leaves out spin–orbit coupling, which is strong on Ru, and can change or remove the moments, and with them the order and any gap."]}, "run_times": {"this_property": ["r²SCAN single point with electric field gradients, 2 runs (30 atoms, spin-polarised): 21 s (144 k-points) and 25 s (243 k-points) on 16 vCPUs (AMD EPYC).", "r²SCAN single point (30 atoms, 576 k-points, spin-polarised): 58 s on 16 vCPUs (AMD EPYC).", "Together these used 28 vCPU-minutes."]}}